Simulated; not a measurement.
{"film": "amorphous In–Ga–Zn oxide (In:Ga:Zn = 10:1:1)", "defect": "one added H", "method": "Plane-wave PAW DFT in VASP 6.6.1, with the potentials In_d, Ga_d_GW, Zn, O and H, at 450 eV, in a periodic amorphous cell of about 72 metal atoms, made self-consistent at the one k-point (¼, ¼, ¼). Each run begins with a rough one in PBEsol, which in a charged cell gives a BRMIX warning, as it starts from neutral atoms. Every run is a single point at a structure that r²SCAN relaxed in our DFT code, in a cell that a learned potential had quenched. A defect's structure is a minimum from a search about one site. It needn't be the lowest there, nor its charge the stable one. The cell has one defect for about 100 O, and a uniform background cancels any charge. Its O are matched to the perfect film's by the least movement, which also names any vacant site, and a distance from the defect is from the nearest of that site and its H. r²SCAN and LAK are meta-GGAs, and HSE06 is a screened hybrid. A quadrupole coupling, as NMR sees it, is C_Q = eQV_zz/h, where V_zz is the largest principal value in size of the electric field gradient at the nucleus, with the atoms at rest and no spin. η is that tensor's asymmetry, from 0 to 1, and near 1 the sign of C_Q means little. Q is 2.85783 for ²H, −25.58 for ¹⁷O, 772 for ¹¹⁵In, 107 for ⁷¹Ga and 122 for ⁶⁷Zn, in mb (Pyykkö, Mol. Phys. 116, 1328, 2018), the last good to 8%. The cores are frozen, so their polarisation is left out. The atoms described are any H, any hydroxyl's O, the nearest metal to any H on metal and, where electrons are trapped, the nearby metal or pair of metals whose spheres gain most s electrons in r²SCAN. Beside an H, those must also match the metals that hold the electrons in our DFT code. If that leaves no O or no metal, the most changed one is added, which is that within 4 Å whose 1s level the defect moves most, up or down. In, Ga and Zn count as bonded to O within 2.65, 2.35 and 2.5 Å, and to H within 2.45, 2.2 and 2.25, and H to O within 1.3.", "film's_making": "The film is modelled by 7 cubic, periodic and stoichiometric cells of 177 atoms, with no surface and no hydrogen of their own. A learned potential cooled each from a melt, at 30 K/ps from 1,900 to 700 K, at no pressure. Most compositions were cooled more slowly, but those like this one then tend to crystallise. 1 more of this film's cells was dropped for beginning to crystallise. r²SCAN relaxed the cells to zero pressure, though a cube keeps a shear stress of about 1 GPa, and aged them: it put a vacancy (neutral, and +2) or a proton at each O, or a hydride beside each metal atom, relaxed, undid that and relaxed again, and kept any form that was over 0.04 eV lower with no O–O or metal–metal bond. A wider search can still find lower ones. A sputtered or ALD film isn't made so, and its structure may differ.", "known_errors": "Against PySCF's r²SCAN with all electrons in 11 small molecules, the gradients at In, Ga and Zn were on average 10 to 12% too small with the usual potentials, and 2 to 4% with semicore ones, which free the next s and p shells. With either they were about 4% too small at O, and 3% too large at H. In four cells of amorphous InGaZnO₄, semicore potentials raised In's by 10%, Ga's by 9% and Zn's by 4%. No value here is corrected for that. In five defects' cells with the usual potentials, a cutoff of 600 eV or four k-points moved an element's in r²SCAN by under 1% on average. No larger cell was tried, and no second code has repeated a film.", "lab_check": "Against seven measured couplings of Zn, Ga and O in crystalline oxides and hydroxides, r²SCAN's median miss was 20%, which misses our bar of 15%, LAK's 20% and HSE06's 18%. r²SCAN's were 20 to 26% too small at three Ga, 43% at the one Zn, and up to 17% too large at three O. With semicore potentials, which we tried afterwards, its median miss was 18%. We found none at In or H, or in a film.", "series": "Quadrupole couplings: added H atoms in amorphous In–Ga–Zn oxide (In:Ga:Zn = 10:1:1)", "cell": {"name": "cell 1, site 141", "atoms_with_no_defect": "In60 Ga6 Zn6 O105", "side_Å": 13.34, "film's_density_g/cm³": 6.57}, "charge": "−1", "hydrogen_is": "a hydroxyl", "atoms_within_4_Å_of_the_defect_or_described_below,_by_their_numbers_in_this_cell,_xyz_in_Å": "H 177: 0.00 0.00 0.00; O 142: 0.65 0.69 0.27; O 119: -1.57 -1.05 -0.02; In 8: -0.49 0.73 2.28; In 24: -0.01 -2.28 -0.93; In 21: 0.15 2.42 -1.06; O 144: 0.64 -2.41 1.14; O 97: 1.94 -1.61 -1.36; In 46: 2.75 0.38 -0.82; O 126: 1.42 1.28 -2.31; O 80: -1.72 1.65 -1.90; In 30: -2.63 -0.31 -1.68; O 141: -0.94 -1.29 -2.75; O 90: 1.34 0.62 3.25; In 39: 0.44 0.03 -3.67; O 78: 1.90 3.21 -0.17; In 42: 2.63 -2.61 0.81; O 172: -1.25 3.60 0.07; O 155: -1.79 -0.64 3.35; In 1: -2.75 -2.79 0.64", "about_this_form": ["In r²SCAN this form's highest filled level lies over the conduction edge or within 0.3 eV of it, so in a larger cell the band may take its electrons.", "Its H is bonded as at charge +1, and metals nearby trap the two further electrons. Except in Ga-rich films with no In, such forms nearly always lie over their site's form at +1 in HSE06, even with the Fermi level at the conduction edge."], "nuclei": [{"nucleus": "²H of atom 177", "is": "a hydroxyl's H", "neighbours_(and_how_many_O_each_metal_has)": "nearest O at 0.984 and 1.88 Å; its O has In at 2.24 Å (6 O), In at 2.32 Å (3 O), In at 2.38 Å (6 O)", "C_Q_MHz": {"r²SCAN": 0.244, "LAK": 0.243, "HSE06": 0.246}, "η": {"r²SCAN": 0.04, "LAK": 0.04, "HSE06": 0.03}}, {"nucleus": "¹⁷O of atom 142", "is": "a hydroxyl's O", "neighbours_(and_how_many_O_each_metal_has)": "In at 2.24 Å (6 O), In at 2.32 Å (3 O), In at 2.38 Å (6 O); H at 0.984 Å", "from_the_defect_Å": 0.98, "in_the_perfect_film": "In at 2.07 Å (5 O), In at 2.11 Å (6 O), In at 2.18 Å (6 O)", "moved_from_there_Å": 0.22, "in_the_perfect_film_in_r²SCAN": {"C_Q_MHz": 5.54, "η": 0.44}, "C_Q_MHz": {"r²SCAN": -5.15, "LAK": -5.51, "HSE06": -5.2}, "η": {"r²SCAN": 0.29, "LAK": 0.23, "HSE06": 0.24}}, {"nucleus": "¹¹⁵In of atom 8", "is": "a metal with a share of the trapped electrons", "neighbours": "O at 2.07, 2.17 and 2.32 Å; nearest metal Zn at 2.65 Å", "from_the_defect_Å": 2.45, "in_the_perfect_film": "O at 2.07, 2.12, 2.15, 2.22 and 2.28 Å; nearest metal Ga at 3.04 Å", "moved_from_there_Å": 1.18, "s_electrons_gained_in_r²SCAN": 0.22, "in_the_perfect_film_in_r²SCAN": {"C_Q_MHz": 227, "η": 0.2}, "C_Q_MHz": {"r²SCAN": 305, "LAK": 306, "HSE06": 322}, "η": {"r²SCAN": 0.75, "LAK": 0.82, "HSE06": 0.8}}], "other_atoms_within_4_Å": {"columns": "the atom (and its neighbours), its distance from the defect in Å, C_Q in MHz in the perfect film in r²SCAN, the same here in r²SCAN, LAK and HSE06, and η here in r²SCAN", "rows": ["O 119 (In3, was In4) 1.88 -1.34 1.81 1.70 1.94 0.44", "In 24 (6 O) 2.46 178 155 153 161 0.97", "In 21 (6 O) 2.65 -121 176 176 185 0.72", "O 144 (In3, was In4) 2.74 2.24 -3.06 -2.86 -3.21 0.69", "O 97 (In4) 2.86 1.34 2.04 1.90 2.17 0.21", "In 46 (6 O) 2.89 139 196 191 205 0.88", "O 126 (In4) 3.00 2.37 2.62 2.46 2.76 0.69", "O 80 (In4) 3.05 -1.45 1.23 1.20 -1.28 0.90", "In 30 (6 O) 3.14 -34 -120 -120 -128 0.36", "O 141 (In4) 3.18 2.04 2.34 2.23 2.40 0.26", "O 90 (In3) 3.57 6.05 5.13 4.61 5.40 0.26", "In 39 (5 O) 3.70 138 130 128 136 0.43", "O 78 (In2Ga) 3.73 4.94 4.71 4.45 4.89 0.28", "In 42 (6 O) 3.80 -217 -348 -345 -370 0.58", "O 172 (In3Zn) 3.81 1.27 1.33 1.27 1.37 0.66", "O 155 (In2Ga) 3.85 6.60 5.58 5.11 5.77 0.49", "In 1 (6 O) 3.97 -194 -177 -176 -183 0.87"]}, "run_times": ["r²SCAN ground state, with core levels and field gradients, in VASP, 2 runs (177 to 178 atoms): 679 to 693 s each on 16 vCPUs (AMD EPYC).", "LAK ground state, with core levels and field gradients, in VASP (178 atoms): 761 s on 16 vCPUs (AMD EPYC).", "HSE06 ground state, with core levels and field gradients, in VASP (178 atoms): 4,184 s on 16 vCPUs (Intel Xeon)."]}